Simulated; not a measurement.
{"material": "amorphous Sb₄₄Te₅₆", "family": "selector and phase-change alloys", "design": {"base": "Te", "second": "Sb", "second_percent": 44, "third": null, "third_percent": 0, "fourth": null, "fourth_percent": 0}, "nominal_atomic_percent": {"Sb": 44.0, "Te": 56.0}, "method": "A learned potential (a NEP) cooled 6 melts of about 100 atoms (starting temperature 1200 K) at 0.7 to 6.3 K/ps, under 0.3 GPa, and another, PET-MAD, annealed them. r²SCAN+rVV10 then relaxed each glass's atoms and volume at 0 K. The melts were cooled under a load, which was chosen to bring six trial glasses near their measured densities. So fast a quench leaves more disorder than a real glass has, and the composition may really crystallise or unmix. The cells were relaxed in r²SCAN+rVV10 at one k-point, without spin, first by VASP and then more tightly by our DFT code, which moved a cell's atoms by up to 1.52 Å. The density, the neighbours, the spectrum and HSE06's levels are our DFT code's, of the cells as it left them. The moduli, the formation energy and any dielectric constant are VASP's, of the cells as VASP had left them. A cell counts as relaxed if no force is over 0.15 eV/Å. A learned potential proposes how the ions follow a strain or a field, and directions in which it slides are pinned. That can leave one cell's modulus a fifth too high. The moduli are Voigt's averages, an upper bound. Neighbours are counted within 0.4 Å of the sum of their covalent radii but not across four-membered rings, and their means are over the atoms. The mean bond length averages each kind of bond's median. The formation energy is from the elements' crystals and molecules, whose runs had their own cutoff and k-meshes, with no correction. The electrons' responses are plain r²SCAN's. The spectrum is our DFT code's, of independent electrons on a 2×2×2 mesh, with the empty bands raised by HSE06's shift. Tauc's line is fitted where α is 100,000 to 400,000 per cm. The index is at 1550 nm, from that spectrum alone. The index leaves out the defects' absorption, below the Tauc gap or under 0.25 eV in r²SCAN. A nearly gapless cell's index can be a fifth from the others'. In plain r²SCAN the mean gap of the cells is 0.60 eV at Γ, but 0.42 eV on the spectrum's mesh, so a gap at Γ can overstate a cell's band gap.", "check_against_measurements": {"summary": "Against measurements on chalcogenide films and glasses, this method's mean error, and its root-mean-square error in a change, were: density 3% low and 4% (32 cases, and 1 with no value); Young's modulus 14% low and 20% (32 cases); index 7% high and 11% (18 cases); dielectric constant κ 4% high and 24% (8 cases, and 2 with no value); Tauc gap 22% low and 29% (27 cases). Over amorphous materials of all sorts, they were 1% high and 2% for 50 bond lengths, and 1% high and 13% for 53 coordination numbers. Between like materials the Tauc gap did no better than predicting no change. There were too few cases to judge dielectric constant κ. No formation energy or thermal conductivity was compared. The check didn't have our DFT code's relaxation, spectra and levels, so the errors with those are untested.", "properties": {"density": {"bar": "met", "least_change_taken_as_resolved": "10%"}, "Young's modulus": {"bar": "missed, with an error in a change of 20%, against a bar of 13% and 44% for predicting no change", "least_change_taken_as_resolved": "22%"}, "refractive index": {"bar": "missed, with an error in a change of 11%, against a bar of 3.5% and 22% for predicting no change", "least_change_taken_as_resolved": "13%"}, "mean bond length": {"bar": "missed, with an error in a change of 2.7% among films, against a bar of 2% and 22% for predicting no change", "least_change_taken_as_resolved": "4%"}, "mean coordination number": {"bar": "missed, with an error in a change of 13% (15% among films), against a bar of 10% and 69% for predicting no change", "least_change_taken_as_resolved": "17%"}}, "failed": {"Tauc gap, between like materials": "an error in a change of 29%, against a bar of 9% and 24% for predicting no change"}}, "density_g_per_cm3": {"mean": 5.882, "standard_error": 0.027, "cells": 6}, "youngs_modulus_gpa": null, "refractive_index": {"mean": 5.142, "standard_error": 0.152, "cells": 6}, "tauc_gap_ev": {"mean": 0.629, "standard_error": 0.065, "cells": 6}, "mean_coordination": {"mean": 2.62, "standard_error": 0.027, "cells": 6}, "mean_bond_length_angstrom": {"mean": 2.888, "standard_error": 0.005, "cells": 6}, "formation_energy_ev_per_atom": {"mean": 0.015, "standard_error": 0.004, "cells": 6}, "reuss_lower_bound_on_youngs_modulus_gpa": null, "neighbours": {"Sb": {"Sb": {"number": 0.606, "median_distance_angstrom": 2.923}, "Te": {"number": 2.598, "median_distance_angstrom": 2.884}}, "Te": {"Sb": {"number": 2.042, "median_distance_angstrom": 2.884}, "Te": {"number": 0.119, "median_distance_angstrom": 2.872}}}, "spectrum": {"note": "Near and below the gap it includes the defect states that so fast a quench leaves. There one cell's transition can dominate, and so coarse a mesh can exaggerate it. Points that those lowest transitions dominate are left out.", "photon_energy_ev": [0.1, 1.1, 1.6, 2.1, 2.6, 3.1, 3.6], "epsilon_2": [0.0, 10.101, 19.079, 24.288, 23.76, 19.898, 15.613]}, "each_cells_hse06_gap_between_levels_at_gamma_ev": [0.899, 0.752, 0.77, 0.9, 0.835, 0.767], "hse06_shift_of_the_spectrum_ev": 0.252, "each_cells_refractive_index": [5.217, 5.562, 5.56, 4.664, 5.025, 4.811], "notes_on_the_results": {"why_null": "Values of youngs_modulus_gpa and reuss_lower_bound_on_youngs_modulus_gpa that aren't known to be sound are left out.", "remarks": ["5 of the 6 melts showed Bragg peaks at first, and ended amorphous only when cooled again, faster.", "Cell 1 gave no response to a field. As VASP had left it, its electrons didn't converge along every axis, and its response is left out.", "Cell 2 gave no response to a field. The electrons didn't reach self-consistency.", "Cell 3 gave no response to a field. As VASP had left it, its gap in r²SCAN is under 0.25 eV, which is too narrow for a finite field.", "Cell 4 gave no response to a field. The electrons didn't reach self-consistency.", "HSE06's highest filled and lowest empty levels at Γ may be a defect's.", "HSE06's shift is how much further apart it puts the six levels on each side of the gap, on average, than r²SCAN does.", "Tauc's line is fitted to the cells' mean r²SCAN spectrum of independent electrons, raised by HSE06's shift, where α is 100,000 to 400,000 cm⁻¹.", "The cells that have a spectrum have a mean density of 5.882 g/cm³.", "These cells' mean spectrum absorbs at the index's wavelength (α is about 40,000 cm⁻¹), so that figure is the real part."]}, "run_times": ["melt and quench on a learned NEP in LAMMPS, and an anneal on PET-MAD-S 1.6, 6 runs (100 atoms): 872 to 1,255 s each on 4 vCPUs (AMD EPYC, Intel Xeon).", "r²SCAN+rVV10 relaxation in our DFT code, 6 runs (100 atoms): 90 to 499 s each on 8 vCPUs (AMD EPYC, Intel Xeon).", "r²SCAN optical spectrum and HSE06 levels in our DFT code, 6 runs (100 atoms): 136 to 537 s each on 16 vCPUs (AMD EPYC, Intel Xeon)."]}